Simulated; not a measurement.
{"formula": "Eu4OBr6", "space_group": "P6_3mc", "property": "relaxed structure and formation energy", "method": {"name": "r²SCAN+rVV10", "program": "dft", "known_error": "On compounds with a large volume per atom in our tests, it missed measured formation enthalpies by 0.06 eV per atom and volumes by 1.7% on average. Its competing phases and elements may have used any of our builds. Put on one zero, their energies agreed within 0.13 meV per atom in nine of ten, but about one magnetic run in fifty ended in another state."}, "notes": ["A learned potential took the relaxation's first steps, and DFT finished it. No distortion of lower symmetry was looked for, except any that an order of spins or orbitals brings, so the crystal may be unstable against one.", "The hull is built from a list of measured and predicted phases of these elements, in the same method. Most of those were relaxed by a learned potential and then loosely by DFT, which in a few left the potential's cell as it was.", "A label such as Eu1 counts that element's sites, in the structure's order.", "r²SCAN can make the volume of a compound of divalent Eu 5% too small.", "r²SCAN+rVV10 can choose the wrong magnetic order, or give one to a crystal that really has none."], "structure": {"cell": {"a": 9.734, "c": 7.421}, "sites": [["Eu", "2b", "1/3", "2/3", 0], ["Eu", "6c", 0.2002, 0.7998, 0.4151], ["O", "2b", "1/3", "2/3", 0.3149], ["Br", "6c", 0.1376, 0.8624, 0.028], ["Br", "6c", 0.4668, 0.5332, 0.7102]], "relaxed_in": "r²SCAN+rVV10", "before_relaxation": {"source": "a measured one from the Crystallography Open Database", "space_group": "P6_3mc", "cell": {"a": 9.826, "c": 7.5}, "sites": [["Eu", "2b", "1/3", "2/3", 0], ["Eu", "6c", 0.1997, 0.8003, 0.4149], ["O", "2b", "1/3", "2/3", 0.3158], ["Br", "6c", 0.138, 0.862, 0.0286], ["Br", "6c", 0.4667, 0.5333, 0.7095]]}}, "values": {"formation_energy_eV_per_atom": -2.518, "energy_above_hull_meV_per_atom": 0, "cohesive_energy_eV_per_atom": 4.46, "band_gap_eV": 1.23, "gap_is_direct": false, "least_direct_gap_eV": 1.26, "density_g_per_cm3": 6.02, "volume_Å3_per_atom": 27.68, "magnetic_order": "ferromagnetic", "kind_of_order_is_decided_in_this_method": true, "net_moment_μB_per_formula_unit": 28.0, "dimensions_of_bonding": 3, "is_polar": true, "nearest_neighbours_Å": {"Eu–O": 2.34, "Eu–Br": 3.06}, "neighbours": {"Eu1": "1 O at 2.34 Å and 9 Br (3 at 3.11, 3 at 3.31 and 3 at 3.71 Å)", "Eu2": "1 O at 2.36 Å and 7 Br at 3.06 to 3.34 Å", "O": "4 Eu (1 at 2.34 and 3 at 2.36 Å)", "Br1": "4 Eu (1 at 3.06, 2 at 3.11 and 1 at 3.31 Å)", "Br2": "6 Eu at 3.11 to 3.71 Å"}, "shortest_distances_of_other_pairs_Å": {"Eu–Eu": 3.81}, "lowest_mixture_of_other_formulas": [{"formula": "EuBr2", "space_group": "P4/n", "share_of_atoms": 0.545, "formation_energy_eV_per_atom": -2.329, "structure_is_from": "the Materials Project"}, {"formula": "Eu2OBr2", "space_group": "Ibam", "share_of_atoms": 0.455, "formation_energy_eV_per_atom": -2.655, "structure_is_by_analogy": true}], "energy_above_that_mixture_meV_per_atom": -41}, "measured": ["Measured at an unlisted temperature: a = 9.826 Å and c = 7.500 Å (Schleid and Meyer, Zeitschrift für anorganische und allgemeine Chemie 554, 118, 1987; COD 1539210). The relaxed volume is 2.9% smaller. In the measured cell, the relaxed fractional coordinates put every atom within 0.01 Å of its measured place.", "Measured: volume 28.51 Å³/atom (diffraction)."], "notes_on_the_results": {"notes": ["Through its 1 O and 9 Br, Eu1 shares faces with 9 Eu, edges with 3 Eu, and corners with 6 Eu. Through its 1 O and 7 Br, Eu2 shares faces with 5 Eu, edges with 5 Eu, and corners with 6 Eu.", "The formation energy is relative to distorted bcc Eu (antiferromagnetic in r²SCAN+rVV10), O₂ molecules and solid Br₂.", "Learned potentials relaxed some other structures of this formula and put them higher, and DFT didn't calculate them. The nearest is in space group P4_2/nmc, and is estimated to lie about 115 meV per atom higher.", "The relaxed crystal is itself among the listed phases, one from the Materials Project, and the Materials Project or the COD lists a sample in its space group.", "The band gap is indirect, from K to Γ. Both edges of the gap belong to the majority spin. The least direct gap within one spin lies at Γ. r²SCAN puts europium's filled 4f states too high, so the real gap may be much wider than r²SCAN's."]}, "run_times": {"relaxation_and_ground_state": ["r²SCAN+rVV10 single point, 3 runs (22 atoms, 3×3×3 k-mesh, spin-polarised): from 53 s (light settings) to 64 s on 4 vCPUs (AMD EPYC), summing to 2.9 min.", "r²SCAN+rVV10 single point, 33 runs (spin-polarised): from 13 s (22 atoms, 3×3×3 k-mesh, light settings) to 91 s (44 atoms, 48 k-points) on 16 vCPUs (AMD EPYC), summing to 15 min.", "r²SCAN+rVV10 relaxation (22 atoms, 3×3×3 k-mesh, spin-polarised, 5 steps): 32 s on 16 vCPUs (AMD EPYC).", "r²SCAN+rVV10 single point with band energies, 2 runs (22 atoms, 96 k-points, spin-polarised): 50 s (bands at 12 k-points) and 95 s (bands at 41 k-points) on 16 vCPUs (AMD EPYC).", "Together these used 5.0 vCPU-hours."]}}